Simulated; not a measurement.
{"formula": "Rb2GeO2S", "space_group": "P-1", "property": "orbital make-up of the electronic states", "method": {"name": "r²SCAN, with Löwdin's projections of the states", "program": "our DFT code", "known_error": "In our tests on 61 crystals, our DFT code and VASP agreed within 0.05 eV on a centre and 1 point on a share nine times in ten, but another choice of orbitals often changes a share by 10 to 60% of itself, and typically moves a centre by 0.1 eV, or by 0.3 for an early metal's d and 0.7 for a metal's p."}, "notes": ["Our DFT code projects the states on free atoms' orbitals, made orthogonal by Löwdin's method, and our own script averages over energy, so counts and shares are approximate.", "A shell's centre is the mean energy of the middle 80% of its filled states, over all its element's atoms, and its marks are the means around their 10% and 90% points. Its count includes its share of the bonds, so a formally empty shell has one too.", "Energies are from the valence-band top, and states are counted down to −12 eV, or −17 for Rb 4p and Ge 4s. A shell may have gaps between its marks, so its centre is a mean and needn't be a level. Weight in a distant band can pull a mark far out, and the centre too.", "The shares of the highest filled and the lowest empty state are means over any states that are degenerate with them. Those within 0.3 eV can differ, since a flatter band nearby can outweigh that state.", "These states are calculated without spin–orbit coupling, which would split Rb 4p.", "The remaining notes are on the crystal's structure and ground state.", "The gap in r²SCAN is typically 20 to 30% too narrow, by our tests."], "caution": "Some of these results are doubtful; see the notes after them.", "structure": {"cell": {"a": 6.783, "b": 6.643, "c": 7.242, "alpha": 74.01, "beta": 68.94, "gamma": 70.52}, "sites": [["Rb", "2i", 0.1096, 0.143, 0.2047], ["Rb", "2i", 0.4129, 0.5562, 0.2635], ["Ge", "2i", 0.3786, 0.0283, 0.6872], ["O", "2i", 0.3705, 0.8992, 0.4949], ["O", "2i", 0.436, 0.839, 0.8874], ["S", "2i", 0.1161, 0.3183, 0.7306]], "relaxed_in": "r²SCAN", "starting_structure": "a calculated one from the Open Quantum Materials Database"}, "values": {"filled_shells": {"Rb 4p": {"electrons_per_atom": 6.0, "centre_eV": -9.76, "lower_mark_eV": -10.0, "upper_mark_eV": -9.5}, "Ge 4s": {"electrons_per_atom": 0.7, "centre_eV": -7.39, "lower_mark_eV": -11.8, "upper_mark_eV": -5.0}, "Ge 4p": {"electrons_per_atom": 1.4, "centre_eV": -4.64, "lower_mark_eV": -11.7, "upper_mark_eV": -1.6}, "O 2p": {"electrons_per_atom": 5.1, "centre_eV": -2.21, "lower_mark_eV": -5.5, "upper_mark_eV": -0.7}, "S 3p": {"electrons_per_atom": 5.0, "centre_eV": -0.94, "lower_mark_eV": -3.6, "upper_mark_eV": -0.1}}, "shares_within_0.3_eV_of_the_valence_band_top_percent": {"S 3p": 78, "O 2p": 18, "Ge 4p": 1, "the rest": 3}, "shares_within_0.3_eV_of_the_conduction_band_bottom_percent": {"Ge 4s": 10, "S 3p": 8, "O 2p": 7, "the rest": 74}, "shares_of_the_highest_filled_state_percent": {"S 3p": 78, "O 2p": 18, "Ge 4p": 1, "the rest": 3}, "shares_of_the_lowest_empty_state_percent": {"Ge 4s": 9, "S 3p": 7, "O 2p": 6, "the rest": 79}}, "ground_state": {"method": "r²SCAN", "program": "our DFT code", "energy_above_hull_meV_per_atom": 14, "magnetic_order": "none"}, "notes_on_the_results": {"notes": ["What a shell has below the lowest energy that is counted, as in the 2s bands of N, O and F, is left out, so its count can be short. That limit may run through a band here, so the marks and centres of Ge 4p may depend on it.", "The highest energy at which Rb 4p holds most of the states is −9.39 eV, and the next band begins 2.35 eV above that.", "The rest of the states lies in shells that aren't named, such as most elements' outer s, or in no orbital, as between the atoms. At the conduction-band bottom it is so large that the named shells are a poor description. Most metals' empty p shells aren't projected on, so their neighbours' counts and shares take in part of that weight.", "The remaining notes are on the crystal's structure and ground state.", "The crystal's relaxation moved far from the starting structure."]}, "run_times": {"this_property": ["Our DFT code, r²SCAN single point with density of states (12 atoms, 4×4×4 k-mesh, 9×9×9 k-mesh for the density of states): 38 s on 16 vCPUs (Intel Xeon)."]}}